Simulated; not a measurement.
{"formula": "CsSrSbBr6", "space_group": "P312", "property": "refractive index and optical absorption", "method": {"name": "r²SCAN+rVV10 by independent particles, moved to HSE06's gap, without excitons, local fields, phonons or spin–orbit coupling", "program": "dft", "known_error": "In our tests on 54 crystals with direct gaps over 1.2 eV, it missed the refractive index measured below the gap by 3% on average, while Abbe numbers were about a quarter too high, and absorption near the edge was often only half the measured."}, "notes": ["If p, d or f levels of Sb form a band edge, spin–orbit coupling mixes them, which can shrink the spread between polarisations.", "The onsets share the error of HSE06's gap. In our tests on 31 oxides and halides of Zn, Cd, Ga, In, Ge, Sn or Sb, HSE06's gap was nearly always narrower than the measured one, by 0.55 eV on average.", "Coordinates of k are in the reciprocal axes of the conventional cell.", "The remaining notes are on the crystal's structure and ground state.", "The gap of a halide in r²SCAN+rVV10 is typically 25 to 35% too narrow, by our tests.", "With spin–orbit coupling a gap in r²SCAN+rVV10 is usually too narrow, so it needn't be nearer the real one than the gap without."], "caution": "Some of these results are doubtful; see the notes after them.", "structure": {"cell": {"a": 7.656, "c": 7.44}, "sites": [["Cs", "1a", 0, 0, 0], ["Sr", "1d", "1/3", "2/3", 0.5], ["Sb", "1f", "2/3", "1/3", 0.5], ["Br", "6l", 0.3898, 0.0215, 0.7253]], "relaxed_in": "r²SCAN+rVV10", "starting_structure": "a guess, made by putting other elements into a known structure and scaling its cell"}, "values": {"refractive_index_at_long_wavelengths": 1.89, "electronic_permittivity": 3.57, "refractive_index_at_589_nm": 1.98, "refractive_index_at_589_nm_by_polarisation": {"across c": 1.98, "along c": 1.97}, "birefringence_at_long_wavelengths": 0.005, "birefringence_at_589_nm": 0.01, "abbe_number": 13, "onset_of_direct_absorption_at_1_per_μm_eV": 3.78, "onset_above_band_gap_eV": 0.01, "onset_of_direct_absorption_at_10_per_μm_eV": 3.91, "direct_absorption_at_589_nm_per_μm": 0, "efficiency_of_an_ideal_solar_cell_0.5_μm_thick_by_direct_absorption_percent": 0.3}, "ground_state": {"method": "r²SCAN+rVV10", "program": "dft", "energy_above_hull_meV_per_atom": 75, "magnetic_order": "none"}, "notes_on_the_results": {"notes": ["Every transition is moved up by 0.49 eV, which makes the least direct gap 3.78 eV, as in HSE06. That is also its band gap, to within 0.02 eV.", "The transition across r²SCAN+rVV10's least direct gap, at a point near k = (0.33, 0.33, 0.26), is allowed: its Kane energy 2|p|²/m is 1.36 eV, as a mean over polarisations (2.0 across c and 0.00 along c).", "Some polarisation reaches 1 per μm at 3.78 eV, and at 3.93 eV all of them do, a spread of 0.15 eV. By axis, it is first reached at 3.78 eV across c and 3.93 eV along c.", "Up to 11 eV, the mean ε₂, smoothed by 0.1 eV, has 5 peaks, of which the lowest in energy and the most prominent are 7.2 at 4.2 eV, 7.2 at 5.9 eV, 3.6 at 7.7 eV and 3.3 at 9.9 eV.", "Spin–orbit coupling, which is left out, narrows the least direct gap by 0.27 eV, and may move the onsets by as much."]}, "run_times": {"this_property": ["HSE06 single point with band energies (9 atoms, 3×3×3 k-mesh, bands at 5 k-points): 32 s on 16 vCPUs (Intel Xeon).", "r²SCAN+rVV10 single point with independent-particle optics (9 atoms, 4×4×4 k-mesh, 106 bands, k·p interpolation between the k-points): 36 s on 4 vCPUs (AMD EPYC).", "r²SCAN+rVV10 single point with independent-particle optics (9 atoms, 4×4×4 k-mesh, 1 k-point for the optics, 30 empty bands): 43 s on 4 vCPUs (Intel Xeon).", "Together these used 14 vCPU-minutes."]}}